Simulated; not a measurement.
{"formula": "Hf2Ru3Sb2", "space_group": "R3m", "property": "infrared spectrum", "method": {"name": "r²SCAN, from the harmonic vibrations at Γ and the Born charges", "program": "dft", "known_error": "In our tests of r²SCAN on 200 measured infrared and Raman lines of 41 crystals, half of the frequencies were within 1.6% and nine in ten within 7%, soft ones worst, but no intensity was compared with a measurement."}, "notes": ["By symmetry, the optical modes are 6A1 + 6E, seen in both Raman and infrared spectra.", "Only a few kinds of bond are examined in naming a mode's motion, so it may also stretch others.", "The lines are at their harmonic, transverse frequencies. Stability away from Γ wasn't calculated. Intensities are areas, averaged over directions and for a mole of the formula as it's written. A relative one has the largest as 100. Brackets give the direction of the field that is absorbed. Only the main shares of the kinetic energy are given.", "The values leave out spin–orbit coupling."], "caution": "The crystal's structure or ground state is in some doubt; see the notes after the results.", "values": {"infrared_active_lines": 12, "strongest_line_cm-1": 187, "its_intensity_km_per_mol": 1709, "total_intensity_km_per_mol": 5038, "highest_polar_longitudinal_frequency_cm-1": 260, "lines": [{"frequency_cm-1": 109, "symmetry": "E (⊥ c)", "relative_intensity": 0, "raman_active": true, "kinetic_energy": "Hf 67%, Ru 23%"}, {"frequency_cm-1": 131, "symmetry": "E (⊥ c)", "relative_intensity": 17, "raman_active": true, "kinetic_energy": "Sb 55%, Ru 24%, Hf 21%"}, {"frequency_cm-1": 149, "symmetry": "A1 (∥ c)", "relative_intensity": 0, "raman_active": true, "kinetic_energy": "Hf 73%, Sb 27%"}, {"frequency_cm-1": 158, "symmetry": "A1 (∥ c)", "relative_intensity": 3, "raman_active": true, "kinetic_energy": "Hf 62%, Sb 31%"}, {"frequency_cm-1": 160, "symmetry": "E (⊥ c)", "relative_intensity": 0, "raman_active": true, "kinetic_energy": "Sb 54%, Hf 41%"}, {"frequency_cm-1": 174, "symmetry": "A1 (∥ c)", "relative_intensity": 15, "raman_active": true, "kinetic_energy": "Sb 63%, Hf 20%, Ru 17%"}, {"frequency_cm-1": 183, "symmetry": "A1 (∥ c)", "relative_intensity": 41, "raman_active": true, "kinetic_energy": "Ru 56%, Sb 43%", "motion": "stretches Ru–Sb"}, {"frequency_cm-1": 187, "symmetry": "E (⊥ c)", "relative_intensity": 100, "raman_active": true, "kinetic_energy": "Ru 64%, Hf 29%"}, {"frequency_cm-1": 204, "symmetry": "E (⊥ c)", "relative_intensity": 37, "raman_active": true, "kinetic_energy": "Ru 97%"}, {"frequency_cm-1": 209, "symmetry": "E (⊥ c)", "relative_intensity": 48, "raman_active": true, "kinetic_energy": "Ru 54%, Sb 45%", "motion": "stretches Ru–Sb"}, {"frequency_cm-1": 211, "symmetry": "A1 (∥ c)", "relative_intensity": 30, "raman_active": true, "kinetic_energy": "Ru 89%", "motion": "stretches Ru–Sb"}, {"frequency_cm-1": 225, "symmetry": "A1 (∥ c)", "relative_intensity": 3, "raman_active": true, "kinetic_energy": "Ru 97%"}]}, "structure": {"cell": {"a": 4.481, "c": 21.853}, "sites": [["Hf", "3a", 0, 0, 0], ["Hf", "3a", 0, 0, 0.4928], ["Ru", "3a", 0, 0, 0.1245], ["Ru", "3a", 0, 0, 0.6189], ["Ru", "3a", 0, 0, 0.8731], ["Sb", "3a", 0, 0, 0.2517], ["Sb", "3a", 0, 0, 0.7433]], "relaxed_in": "r²SCAN", "starting_structure": "a calculated one from the Open Quantum Materials Database"}, "ground_state": {"method": "r²SCAN", "program": "dft", "energy_above_hull_meV_per_atom": 0, "magnetic_order": "none"}, "notes_on_the_results": {"notes": ["The Born charges, as means over directions and each element's atoms, are 4.60 for Hf, −6.01 for Ru and 4.42 for Sb. A line's dipole needn't follow from the mean Born charges, since their principal values run from 3.43 to 5.70 for Hf, from −7.53 to −3.37 for Ru and from 3.32 to 5.82 for Sb.", "The remaining notes are on the crystal's structure and ground state.", "Without spin–orbit coupling, a narrow gap in r²SCAN of a compound of Sb, Te, Hg or Tl can be too wide as well as too narrow."]}, "run_times": {"this_property": ["r²SCAN DFPT Γ-point phonons, permittivity and Born charges with their ground state (7 atoms, 196 k-points, further k-points of its own for the field's response): 52 s on 16 vCPUs (AMD EPYC)."]}}